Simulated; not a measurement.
{"series": "Loss of L from ScCl3L as a neutral molecule, in the gas", "what_changes": "the ligand L", "about": "These values are gathered from the members' own records, and the series may have further members that aren't given here. A pair of members is compared in the methods that have both. The methods disagree on it if two put it in opposite orders, each by more than any stated margin, and it's otherwise too close to tell if one is within that margin. Signs are counted likewise. A percentage is null where the mean size is within the margin. Agreement between methods doesn't show that they're right.", "quantities": [{"quantity": "the reaction's enthalpy at 298 K, in kJ/mol", "methods_and_checks": ["Single points, in Gaussian bases, on PBE0-D3(BJ) structures, with shared vibrational and spin–orbit terms. CCSD(T) is in a triple-zeta basis, with MP2's correction to quadruple zeta. A member may never have been made. The check that follows covers only the members that are marked as within it. On 25 measured binding enthalpies of neutral ligands (mostly CO on transition metals, and amines and ethers on group 13), ωB97M-V is off by a mean of 13 kJ/mol (12%), and misses the marks that were set beforehand."], "members": [{"member": "ScCl3(C2H4) (L = C2H4, ethylene)", "ωB97M-V": 78.4, "PBE0-D3(BJ)": 78.8, "r²SCAN-D4": 79.1, "ωB97M(2)": 81.7, "CCSD(T)": 84.0}, {"member": "ScCl3(CO) (L = CO, carbonyl)", "ωB97M-V": 61.4, "PBE0-D3(BJ)": 66.4, "r²SCAN-D4": 68.5, "ωB97M(2)": 67.9, "CCSD(T)": 69.0}, {"member": "ScCl3(PH3) (L = PH3, phosphine)", "ωB97M-V": 85.1, "PBE0-D3(BJ)": 92.1, "r²SCAN-D4": 88.9, "ωB97M(2)": 91.4, "CCSD(T)": 93.1}, {"member": "ScCl3(PMe3) (L = PMe3, trimethylphosphine)", "ωB97M-V": 147.6, "PBE0-D3(BJ)": 158.0, "r²SCAN-D4": 152.5, "ωB97M(2)": 153.2, "CCSD(T)": 155.9}, {"member": "ScCl3(AsH3) (L = AsH3, arsine)", "ωB97M-V": 73.6, "PBE0-D3(BJ)": 78.5, "r²SCAN-D4": 74.2, "ωB97M(2)": 80.9, "CCSD(T)": 80.9}, {"member": "ScCl3(NH3) (L = NH3, ammine)", "ωB97M-V": 152.0, "PBE0-D3(BJ)": 151.8, "r²SCAN-D4": 151.3, "ωB97M(2)": 155.8, "CCSD(T)": 160.3}, {"member": "ScCl3(NH2Me) (L = NH2Me, methylamine)", "ωB97M-V": 166.2, "PBE0-D3(BJ)": 165.5, "r²SCAN-D4": 165.3, "ωB97M(2)": 171.3, "CCSD(T)": 177.7}, {"member": "ScCl3(NHMe2) (L = NHMe2, dimethylamine)", "ωB97M-V": 173.5, "PBE0-D3(BJ)": 171.8, "r²SCAN-D4": 170.7, "ωB97M(2)": 179.8, "CCSD(T)": 187.5}, {"member": "ScCl3(NMe3) (L = NMe3, trimethylamine)", "ωB97M-V": 177.0, "PBE0-D3(BJ)": 173.9, "r²SCAN-D4": 171.5, "ωB97M(2)": 184.0, "CCSD(T)": 192.7}, {"member": "ScCl3(py) (L = py, pyridine)", "ωB97M-V": 165.9, "PBE0-D3(BJ)": 165.3, "r²SCAN-D4": 164.3, "ωB97M(2)": 172.8, "CCSD(T)": 178.7}, {"member": "ScCl3(NCMe) (L = NCMe, acetonitrile)", "ωB97M-V": 130.6, "PBE0-D3(BJ)": 130.8, "r²SCAN-D4": 132.2, "ωB97M(2)": 135.4, "CCSD(T)": 140.0}, {"member": "ScCl3(OH2) (L = OH2, aqua)", "ωB97M-V": 120.2, "PBE0-D3(BJ)": 117.2, "r²SCAN-D4": 120.1, "ωB97M(2)": 122.7, "CCSD(T)": 126.3}, {"member": "ScCl3(OMe2) (L = OMe2, dimethyl ether)", "ωB97M-V": 144.0, "PBE0-D3(BJ)": 138.6, "r²SCAN-D4": 140.1, "ωB97M(2)": 149.9, "CCSD(T)": 157.1}, {"member": "ScCl3(thf) (L = thf, tetrahydrofuran)", "ωB97M-V": 160.0, "PBE0-D3(BJ)": 154.6, "r²SCAN-D4": 156.9, "ωB97M(2)": 166.0, "CCSD(T)": 173.7}, {"member": "ScCl3(SMe2) (L = SMe2, dimethyl sulfide)", "ωB97M-V": 127.8, "PBE0-D3(BJ)": 132.3, "r²SCAN-D4": 130.6, "ωB97M(2)": 133.2, "CCSD(T)": 136.1}], "agreement": {"margin": 4.0, "all methods": {"on_each_member's_sign": {"agree": 15, "disagree": 0}, "on_each_pair's_order": {"agree": 95, "disagree": 1, "too_close_to_tell": 9}}, "PBE0-D3(BJ) against ωB97M-V": {"on_each_member's_sign": {"agree": 15, "disagree": 0}, "on_each_pair's_order": {"agree": 97, "disagree": 1, "too_close_to_tell": 7}, "mean_difference": 0.82, "mean_absolute_difference_as_percent_of_the_mean_size": 2.7, "mean_absolute_difference_in_changes_between_members_as_percent_of_their_mean_size": 11.8}, "r²SCAN-D4 against ωB97M-V": {"on_each_member's_sign": {"agree": 15, "disagree": 0}, "on_each_pair's_order": {"agree": 100, "disagree": 0, "too_close_to_tell": 5}, "mean_difference": 0.193, "mean_absolute_difference_as_percent_of_the_mean_size": 2.0, "mean_absolute_difference_in_changes_between_members_as_percent_of_their_mean_size": 9.0}, "ωB97M(2) against ωB97M-V": {"on_each_member's_sign": {"agree": 15, "disagree": 0}, "on_each_pair's_order": {"agree": 99, "disagree": 0, "too_close_to_tell": 6}, "mean_difference": 5.51, "mean_absolute_difference_as_percent_of_the_mean_size": 4.2, "mean_absolute_difference_in_changes_between_members_as_percent_of_their_mean_size": 3.6}, "CCSD(T) against ωB97M-V": {"on_each_member's_sign": {"agree": 15, "disagree": 0}, "on_each_pair's_order": {"agree": 98, "disagree": 0, "too_close_to_tell": 7}, "mean_difference": 9.98, "mean_absolute_difference_as_percent_of_the_mean_size": 7.6, "mean_absolute_difference_in_changes_between_members_as_percent_of_their_mean_size": 8.2}}}, {"quantity": "the length of the bond that breaks, in Å", "methods_and_checks": ["Relaxed in PBE0-D3(BJ), in the DFT code. On 33 measured gas-phase bond lengths, PBE0-D3(BJ) is off by a mean of 0.009 Å (0.5%), and passes the marks that were set beforehand."], "members": [{"member": "ScCl3(CO) (L = CO, carbonyl)", "PBE0-D3(BJ)": 2.412}, {"member": "ScCl3(PH3) (L = PH3, phosphine)", "PBE0-D3(BJ)": 2.719}, {"member": "ScCl3(PMe3) (L = PMe3, trimethylphosphine)", "PBE0-D3(BJ)": 2.647}, {"member": "ScCl3(AsH3) (L = AsH3, arsine)", "PBE0-D3(BJ)": 2.804}, {"member": "ScCl3(NH3) (L = NH3, ammine)", "PBE0-D3(BJ)": 2.253}, {"member": "ScCl3(NH2Me) (L = NH2Me, methylamine)", "PBE0-D3(BJ)": 2.234}, {"member": "ScCl3(NHMe2) (L = NHMe2, dimethylamine)", "PBE0-D3(BJ)": 2.235}, {"member": "ScCl3(NMe3) (L = NMe3, trimethylamine)", "PBE0-D3(BJ)": 2.241}, {"member": "ScCl3(py) (L = py, pyridine)", "PBE0-D3(BJ)": 2.229}, {"member": "ScCl3(NCMe) (L = NCMe, acetonitrile)", "PBE0-D3(BJ)": 2.229}, {"member": "ScCl3(OH2) (L = OH2, aqua)", "PBE0-D3(BJ)": 2.178}, {"member": "ScCl3(OMe2) (L = OMe2, dimethyl ether)", "PBE0-D3(BJ)": 2.13}, {"member": "ScCl3(thf) (L = thf, tetrahydrofuran)", "PBE0-D3(BJ)": 2.106}, {"member": "ScCl3(SMe2) (L = SMe2, dimethyl sulfide)", "PBE0-D3(BJ)": 2.612}]}]}